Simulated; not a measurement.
{"property": "core-level binding energies and their shifts (XPS)", "surface": "hydroxylated MgO(111), with 13.1 bridging OH per nm²", "species": "What this step leaves on the surface.", "step": "First ligand exchange, on hydroxylated MgO(111), with 13.1 bridging OH per nm²: Hf(NMe₂)₄ binds at O–H and loses NMe₂ as HNMe₂", "equation": "O–H* + Hf(NMe₂)₄ → O–Hf(NMe₂)₃* + HNMe₂", "notation": "A star marks what is bound to the surface. NMe₂ is dimethylamido.", "molecules": ["Hf(NMe₂)₄, tetrakis(dimethylamido)hafnium (TDMAH)", "HNMe₂, dimethylamine"], "structure_from": "r²SCAN+rVV10 in our DFT code relaxed it, after a search with a learned potential. In that functional the step's energy is -2.05 eV, where a negative one is downhill. That doesn't show that the step occurs, and the product may have lower forms.", "series": ["Core levels after a step on several surfaces: Hf(NMe₂)₄ binds at X–H and loses NMe₂ as HNMe₂, changing the surface", "Core levels after a step on hydroxylated MgO(111), with 13.1 bridging OH per nm²: M(NMe₂)₄ binds at O–H and loses NMe₂ as HNMe₂, changing the central atom M", "Core levels after a step on hydroxylated MgO(111), with 13.1 bridging OH per nm²: HfL₄ binds at O–H and loses L as HL, changing the ligand L"], "slab": "The slab was cut from the bulk crystal, with 3 layers of Mg, of which the lowest is held. Both its outer planes are of OH. Here its cell has 48 O, 36 Mg, 41 H, Hf, 6 C and 3 N in all, on 0.91 nm², which makes 1.09 of the added species per nm².", "definition": "A binding energy is the energy that takes one electron out of that atom's core shell, with the other electrons relaxed and the nuclei held, as in the main line of an X-ray photoelectron spectrum (XPS). It counts from the clean face's vacuum level, with the substrate's own lines held where they are on the clean face, as spectra are aligned in practice. A measured spectrum counts from the sample's Fermi level, and so lies several eV lower, so it's the distances between the lines here, the substrate's included, that compare with one. A shift is this line less the other, so that a positive one is a higher binding energy. Its initial-state part is the change in the depth of the shell's Kohn–Sham level without a hole, and its final-state part is the rest, which is negative where the hole is better screened. Satellites, multiplets and vibrations are left out.", "method": "Plane-wave PAW DFT in VASP 6.6.1, in r²SCAN, HSE06 and PBEsol, all on that one structure, with a cutoff of 450 eV, real-space projectors, Gaussian smearing of 0.05 eV, the Γ point, and the Coulomb kernel cut off across the vacuum. The PAW files are O, Mg_GW, H, Hf_sv_GW, C and N_GW. Each energy is the difference of two self-consistent total energies, with and without the hole (ΔSCF). The hole is spherical and has no spin, and the rest of the core is frozen. The runs have no spin. The electron leaves the slab. Our own classical correction turns the thin slab, with a hole in every cell, into a thick solid with one hole. It treats the hole as a charge in a layered dielectric (after Komsa and Pasquarello, Phys. Rev. Lett. 110, 095505, 2013), whose permittivity is the slab's own answer to a field in r²SCAN. With a hole the bands' fillings are held, with few or no empty bands, so VASP's warnings of too few bands and of their order are expected. The energy is minimised until a step gains under 3 meV, or for at most 16 steps (twice, if those still gain over 30), in PBEsol from the ground state's orbitals, and then in each other functional from the last one's. That aims at the state which grows out of the ground state, though where the hole pulls an empty level down, electrons can drift into it. Charges are Bader's, from critic2, and count the hole's own. They're only a rough guide to a shift, since a hole makes its atom's basin swell, and the border between two atoms of one element moves easily. So a species' gain of Bader electrons overstates what the hole draws from the slab, most of all where its atom is bonded to the surface. A bond here is a distance within about 0.4 Å of the sum of two covalent radii.", "scale": "The calculation gives only differences, so each functional is made to match one measured line of each element, which no shift depends on: Hf 4f7/2 at 14.2 eV from the Fermi level in hafnium (as given by the X-Ray Data Booklet), with HSE06 made to match r²SCAN on HfCl4 gas instead; N 1s at 405.52 eV in NH3 gas (as given by Jana and Herbert, 2023); C 1s at 290.84 eV in CH4 gas (as given by Wang and Chong, 2025); O 1s at 539.9 eV in H2O gas (as given by Ozaki et al., 2016); Mg 2p3/2 at 49.5 eV from the Fermi level in magnesium (as given by the X-Ray Data Booklet), with HSE06 made to match r²SCAN on MgCp2 gas instead. ", "known_errors": "Our lab check was on OH, water and small molecules on oxides, half of them on TiO₂. r²SCAN missed 14 measured shifts between two lines of one element in one sample by 0.30 eV on average, or 11% of their mean size (HSE06 by 0.31 eV and PBEsol by 0.29 eV), and by 1.1 at most, and had the right sign in 14 of the 14 of 0.2 eV or more. It missed 4 distances between lines of unlike elements by 0.34 eV on average, or 0.16% (HSE06 by 0.26 eV and PBEsol by 0.53 eV), and by 0.5 at most. That met our own marks. It had no case like this one, with such a species on this sort of substrate, so these values' errors may be larger. A transition metal's own line in a compound is less sure: r²SCAN missed 6 measured shifts of Ti, Cr, Fe and Co between gases by 0.45 eV on average, or 18% (HSE06 by 0.30 eV). The scale of Hf and Mg is set in a metallic crystal, and carries over to other materials less well. On such scales r²SCAN's binding energies of gases were off from measurements by -0.1 to +0.1 eV for Sn, -1.2 to -0.3 eV for Ti, -1.1 to -0.3 eV for Cr, +0.3 to +0.4 eV for Fe and +0.2 to +0.9 eV for Co (at most 0.3%), and no other element was tested. A distance between such a line and another element's has that error too, and shifts between like compounds should be surer. On the molecules by which we chose the PAW files, r²SCAN's shifts differed on average from those of all-electron PySCF, whose whole core relaxes, by 0.04 eV for Hf (2%; 3 molecules; 0.25 eV in the final-state part alone), 0.04 eV for N (1%; 8 molecules; 0.02 eV in the final-state part alone), 0.05 eV for C (1%; 10 molecules; 0.03 eV in the final-state part alone), 0.03 eV for O (2%; 8 molecules; 0.05 eV in the final-state part alone) and 0.29 eV for Mg (12%; 4 molecules; 0.07 eV in the final-state part alone). In tests on a few insulators and semiconductors, a line moved by 0.03 eV on average and 0.16 at most with the holes twice as far apart, at the same coverage (21 holes, in PBEsol); by 0.03 eV on average and 0.10 at most with a thicker slab (9 holes, in PBEsol); by 0.01 eV on average and 0.08 at most with a finer k-mesh (15 holes, in PBEsol); by 0.03 eV on average and 0.13 at most with a cutoff of 600 eV and exact projectors (9 holes, in r²SCAN). Between our thin slabs of one compound, the distance of the substrate's own lines from each other varies by up to about 0.4 eV (0.7 in SrTiO₃). No shift of a surface species from a free molecule was checked against measurements, and such a one also has the error of the face's vacuum level. The lines are for this coverage, and include the field of the species in the other cells. In three PBEsol tests outside metals, a quarter of the coverage moved a line by 0.14 to 0.37 eV, or 14 to 27% of the species' change to the vacuum level. A line also depends on its structure: bonds 0.02 Å shorter moved one molecule's Hf 4f by 0.22 eV.", "substrate": {"about": "Its own lines are of a hole on one atom near the clean slab's middle, which is only 3 Å under its outermost atoms, moved by their initial-state shifts to the mean of that element's atoms there.", "binding_energy_eV": {"Mg 2p3/2": {"r²SCAN": 51.51, "HSE06": 51.55, "PBEsol": 51.35}, "O 1s": {"r²SCAN": 532.23, "HSE06": 532.09, "PBEsol": 532.36}}, "electronic_permittivity_in_the_slab's_middle_in_r²SCAN": 2.9, "change_of_the_vacuum_level_from_the_clean_face's_in_r²SCAN_eV": 1.79}, "lines": [{"line": "Hf 4f7/2", "atom": "Hf1", "which_is": "Hf in C6H18HfN3, bonded to 3 N, and to 3 O of the surface", "atoms_like_it_with_itself": 1, "bond_lengths_ang": {"N": [2.11, 2.12, 2.14], "surface O": [1.99, 2.34, 2.36]}, "height_over_the_clean_face's_outermost_heavy_atom_ang": 1.7, "binding_energy_eV": {"r²SCAN": 18.15, "HSE06": 18.11, "PBEsol": 17.82}, "shifts": [{"from": "free Hf(NMe2)4's Hf bonded to 4 N", "eV": {"r²SCAN": -2.05, "HSE06": -2.07, "PBEsol": -2.1}, "initial-state_part_in_r²SCAN_eV": -1.36, "final-state_part_in_r²SCAN_eV": -0.69}], "in_r²SCAN": {"bader_charge_without_and_with_the_hole_e": [2.51, 2.54], "species'_gain_of_bader_electrons_with_the_hole": 0.33, "correction_for_the_hole's_images_already_included_eV": 3.47}}, {"line": "N 1s", "atom": "N2", "which_is": "N in C6H18HfN3, bonded to 2 C and Hf", "atoms_like_it_with_itself": 3, "bond_lengths_ang": {"C": [1.44, 1.45], "Hf": [2.11]}, "hydrogen_bonds": ["accepted from O, 2.11 Å from the H"], "height_over_the_clean_face's_outermost_heavy_atom_ang": 2.7, "binding_energy_eV": {"r²SCAN": 400.3, "HSE06": 400.31, "PBEsol": 400.5}, "shifts": [{"from": "free Hf(NMe2)4's N bonded to 2 C and Hf", "eV": {"r²SCAN": -2.66, "HSE06": -2.7, "PBEsol": -2.63}, "initial-state_part_in_r²SCAN_eV": -1.93, "final-state_part_in_r²SCAN_eV": -0.73}], "in_r²SCAN": {"bader_charge_without_and_with_the_hole_e": [-1.3, -1.2], "species'_gain_of_bader_electrons_with_the_hole": 0.16, "range_of_the_like_atoms'_initial-state_shifts_from_this_one_eV": [-0.22, 0.0], "correction_for_the_hole's_images_already_included_eV": 3.53}}, {"line": "C 1s", "atom": "C3", "which_is": "C in C6H18HfN3, bonded to 3 H and N", "atoms_like_it_with_itself": 6, "bond_lengths_ang": {"H": [1.09, 1.11, 1.11], "N": [1.44]}, "height_over_the_clean_face's_outermost_heavy_atom_ang": 2.8, "binding_energy_eV": {"r²SCAN": 288.22, "HSE06": 288.23, "PBEsol": 288.22}, "shifts": [{"from": "free Hf(NMe2)4's C bonded to 3 H and N (the mean of 8 such atoms, at 290.92 eV in r²SCAN, which lie from 290.85 to 290.98)", "eV": {"r²SCAN": -2.7, "HSE06": -2.71, "PBEsol": -2.67}, "initial-state_part_in_r²SCAN_eV": -1.79, "final-state_part_in_r²SCAN_eV": -0.91}], "in_r²SCAN": {"bader_charge_without_and_with_the_hole_e": [0.38, -0.75], "species'_gain_of_bader_electrons_with_the_hole": 0.13, "range_of_the_like_atoms'_initial-state_shifts_from_this_one_eV": [-0.29, 0.15], "correction_for_the_hole's_images_already_included_eV": 3.55}}, {"line": "O 1s", "atom": "O4", "which_is": "surface O bonded to H and 3 Mg, and to Hf of the species", "atoms_like_it_with_itself": 2, "bond_lengths_ang": {"H": [0.96], "Mg": [2.08, 2.14, 2.21], "species Hf": [2.36]}, "height_over_the_clean_face's_outermost_heavy_atom_ang": 0.2, "binding_energy_eV": {"r²SCAN": 534.38, "HSE06": 534.3, "PBEsol": 534.32}, "shifts": [{"from": "the substrate's own line", "eV": {"r²SCAN": 2.15, "HSE06": 2.21, "PBEsol": 1.96}, "initial-state_part_in_r²SCAN_eV": 1.79, "final-state_part_in_r²SCAN_eV": 0.36}], "in_r²SCAN": {"bader_charge_without_and_with_the_hole_e": [-1.46, -0.93], "range_of_the_like_atoms'_initial-state_shifts_from_this_one_eV": [0.0, 0.11], "correction_for_the_hole's_images_already_included_eV": 3.33}}, {"line": "O 1s", "atom": "O5", "which_is": "surface O bonded to 3 Mg, and to Hf of the species", "atoms_like_it_with_itself": 1, "bond_lengths_ang": {"Mg": [2.02, 2.02, 2.06], "species Hf": [1.99]}, "height_over_the_clean_face's_outermost_heavy_atom_ang": 0.1, "binding_energy_eV": {"r²SCAN": 531.9, "HSE06": 531.81, "PBEsol": 532.04}, "shifts": [{"from": "the substrate's own line", "eV": {"r²SCAN": -0.33, "HSE06": -0.28, "PBEsol": -0.32}, "initial-state_part_in_r²SCAN_eV": 0.06, "final-state_part_in_r²SCAN_eV": -0.39}], "in_r²SCAN": {"bader_charge_without_and_with_the_hole_e": [-1.46, -0.84], "correction_for_the_hole's_images_already_included_eV": 3.34}}], "agreement_of_the_functionals": {"shifts_whose_sign_they_agree_on": 5, "shifts_whose_sign_they_disagree_on": 0, "their_mean_span": "0.09 eV, or 5% of the shifts' mean size"}, "clean_face's_top_atoms'_binding_energies_in_r²SCAN_eV": ["O bonded to H and 3 Mg, 0.0 Å deep: 534.41", "O bonded to 6 Mg, 2.3 Å deep: 532.23"], "structure": {"about": "In Å, with z along the outward normal. The atoms with lines are numbered, and the rest of the species and the slab's nearest atoms follow.", "cell_ang": [[10.276, 0.0, 0.0], [-5.138, 8.899, 0.0], [0.0, 0.0, 23.0]], "atoms": ["Hf1 0.00 0.00 0.00", "N2 -1.01 -1.54 1.02", "C3 3.01 -1.02 1.17", "O4 1.23 1.37 -1.48", "O5 -1.19 -0.01 -1.60", "C 0.19 2.86 1.32", "N -0.69 1.81 0.88", "C -2.01 2.01 1.43", "H 0.24 2.94 2.42", "H 1.22 2.70 0.97", "H -0.14 3.85 0.95", "H -2.69 1.21 1.12", "H -2.45 2.97 1.11", "H -2.01 2.02 2.53", "C -0.38 -2.61 1.77", "C -2.44 -1.58 1.23", "H 0.70 -2.57 1.65", "H -0.73 -3.60 1.43", "H -0.61 -2.55 2.84", "H -2.93 -0.78 0.67", "H -2.89 -2.55 0.90", "H -2.71 -1.46 2.29", "C 1.50 0.09 2.57", "N 1.76 -0.30 1.19", "H 0.52 0.56 2.67", "H 1.52 -0.78 3.24", "H 2.26 0.80 2.95", "H 3.23 -1.43 0.19", "H 3.87 -0.39 1.47", "H 3.01 -1.86 1.89", "H 1.93 1.63 -0.87", "H 3.86 0.04 -0.74", "H -3.84 -1.59 -0.73", "H 1.67 -1.89 -0.80", "H -1.14 2.63 -0.78", "Mg -0.49 -1.52 -2.76", "Mg -0.49 1.48 -2.77", "Mg -2.96 -0.02 -2.65", "Mg 2.12 -0.02 -2.74", "H 3.87 -3.20 -0.74", "H -1.23 -2.67 -0.75", "H -3.78 1.51 -0.70", "Mg 2.09 2.96 -2.76", "H 1.25 4.38 -0.72", "O 1.17 -1.40 -1.47", "O 3.81 0.00 -1.69", "O 3.76 -2.95 -1.66", "O -3.89 -1.50 -1.68", "H 1.29 -4.48 -0.70", "O 0.42 -0.02 -3.92", "O -1.31 2.96 -1.68", "O -2.17 1.46 -3.95", "O -2.17 -1.50 -3.95", "O 3.76 2.92 -1.64"]}, "run_times": ["the ground state of a slab in VASP, in PBEsol and then r²SCAN and then HSE06, with its answer to a field (135 atoms): 983 s on 16 vCPUs (AMD EPYC).", "a core hole of a slab in VASP, in PBEsol and then r²SCAN and then HSE06, 5 runs (135 atoms): 391 to 746 s each on 16 vCPUs (AMD EPYC, Intel Xeon)."]}